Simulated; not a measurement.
{"formula": "NiPS", "space_group": "Pmn2_1", "property": "optical response and colour of a metal", "method": {"name": "r²SCAN", "program": "dft", "known_error": "In our tests on 21 metals, its reflectance near 633 nm missed the measured one by 4 percentage points in the median, but by 19 to 28 in copper, TiN and AuAl₂, and in an earlier test by 38 in VN."}, "notes": ["The spectrum is that of independent particles, without local fields or spin–orbit coupling. The free electrons' damping isn't calculated, but taken as 0.1 eV. The transitions between bands are smeared by 0.1 eV, and their lifetimes, which would smooth peaks and dips, are left out.", "A reflectance is a flat surface's at normal incidence, and the colour is that of its mirror reflection in daylight. They and ε are means over polarisations. The film is free-standing and has that mean ε, and the sunlight is AM1.5G. The sphere is far smaller than the wavelength, and a value for a range is a mean over photon energy. The dip is the lowest clear local minimum from 390 to 750 nm, and its place is only rough.", "These are the figures of the magnetic order that is given, and can change much with that order. The plasma energy and colour can be far off if the moments are false.", "The lowest plasmon is taken as the first energy at which ε₁ rises through zero with an ε₂ under 2, or under 5 if that zero is sharp. The strongest peak of energy loss can lie far higher. Over 8 eV ε₁ often grazes zero, so the plasmon can be many eV wide, and another zero could have counted. Its energy hasn't been tested against measurement."], "caution": "The crystal's structure or ground state is in some doubt; see the notes after the results.", "values": {"unscreened_plasma_energy_of_free_electrons_eV": 3.44, "least_unscreened_plasma_energy_over_polarisations_eV": 3.19, "polarisation_of_plasmon_and_onset": "along a", "lowest_plasmon_eV": 22.14, "interband_onset_eV": null, "reflectance_percent": {"450 nm": 47, "550 nm": 41, "633 nm": 36, "650 nm": 36}, "permittivity_at_633_nm": {"ε1": 7.5, "ε2": 9.8}, "dip_in_reflectance": {"wavelength_nm": 640, "reflectance_percent": 36}, "interband_ε2": {"0.5 eV": 50, "0.75 eV": 30, "1 eV": 19, "1.25 eV": 17, "1.5 eV": 13, "2 eV": 9.8, "3 eV": 17, "5 eV": 6.4}, "colour_CIELAB": {"L*": 70, "a*": -2, "b*": -7, "C*": 7}, "sunlight_absorbed_by_an_opaque_piece_percent": 52, "daylight_through_a_10_nm_film_percent": 33, "width_of_hyperbolic_range_eV": 0.0, "absorption_of_a_small_sphere_in_water_um2_per_um3": {"400 to 700 nm": 12, "700 to 1350 nm": 8.3}, "mean_interband_ε2_from_800_to_2500_nm": 25}, "structure": {"cell": {"a": 3.463, "b": 4.588, "c": 5.496}, "sites": [["Ni", "2a", 0, 0.238, 0], ["P", "2a", 0, 0.056, 0.384], ["S", "2a", 0, 0.4305, 0.6142]], "relaxed_in": "r²SCAN", "starting_structure": "a guess, made by putting other elements into a known structure and scaling its cell"}, "ground_state": {"method": "r²SCAN", "program": "dft", "energy_above_hull_meV_per_atom": 31, "magnetic_order": "ferromagnetic", "kind_of_order_is_decided_in_this_method": false}, "notes_on_the_results": {"notes": ["The free electrons' plasma energy is 3.44 eV (3.6 along a, 3.2 along b and 3.6 along c). The plasmon is given for light polarised along a, where the crystal conducts best. That polarisation's ε₁ first rises through zero at 1.12 eV, but with an ε₂ of 21 that is too damped to count as a plasmon. The lowest zero that is sharp, or has little loss, is the plasmon at 22.14 eV.", "Up to 8 eV, the mean ε₂ of the transitions between bands has local peaks of 52 at 0.5 eV and 18 at 2.8 eV. For light polarised along a, the ε₂ of the transitions between bands is already over 1 at 0.3 eV, the lowest energy that is looked at, so no onset is given. A clear window, in which it stays under 1 just above the plasmon, is looked for only where the plasmon lies under 5 eV.", "At 633 nm, depending on the polarisation, it reflects 35% along a, 40% along b and 34% along c, a contrast of 7 points by the unrounded values.", "Between 0.5 and 5 eV, a small sphere of it in water absorbs with its most prominent peak at 1.64 eV, where its cross-section for each volume is 11 μm² per μm³ and ε is 0.66 + 12i for the polarisation that absorbs most. By 5 eV that cross-section has risen further, to 56. The sphere's plasmon needs ε₁ near −3.5 and a small ε₂.", "From 3.59 eV to 4.90 eV, ε₁ is negative for one polarisation and positive for another, and that is the widest of several such stretches. But to count as hyperbolic it has to be larger in size than ε₂ in both, and no such range is 0.05 eV wide. Within that stretch it comes nearest at 4.65 eV, where ε is 0.03 + 5.6i along a, 1.0 + 7.9i along b and −0.87 + 6.5i along c.", "The remaining notes are on the crystal's structure and ground state.", "The crystal's relaxation began in space group P2_1 with 6 atoms in the primitive cell, and ended within 0.03 Å of the higher symmetry of space group Pmn2_1.", "The crystal lies 31 meV per atom above another structure of this formula, one built by analogy with a form of PdPS, in space group Pbcn.", "The magnetic order is undecided, since the lowest states are too close to rank with confidence. DFT often gives a metal weak moments that the real one lacks, so this one's may not be real."]}, "run_times": {"this_property": ["r²SCAN single point with independent-particle optics (6 atoms, 1,008 k-points, 504-point k-mesh for the optics, 69 bands, k·p interpolation between the k-points, spin-polarised): 68 s on 4 vCPUs (AMD EPYC)."]}}